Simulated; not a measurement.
{"formula": "SrCaCd2O4", "space_group": "Cmmm", "property": "spin–orbit splittings at the band edges", "method": {"name": "r²SCAN with spin–orbit coupling", "program": "dft", "known_error": "In our tests on 11 semiconductors with no atom heavier than tellurium, r²SCAN's split-off energies were typically 5% under the measured ones (in Carrier and Wei, arXiv:cond-mat/0403409), while its gaps are usually too narrow, and its spin splittings have had only one test against measurement (Sakano et al., arXiv:1205.3005)."}, "notes": ["The bands, and so the gap, were made self-consistent with spin–orbit coupling, with no atom moved.", "The crystal has an inversion, which with time reversal keeps every level twofold, so no band's spins are split.", "The remaining notes are on the crystal's structure and ground state.", "The gap of an oxide of Zn, Cd, In or tetravalent Sn in r²SCAN is often half the real one."], "structure": {"cell": {"a": 6.861, "b": 9.642, "c": 3.423}, "sites": [["Sr", "2a", 0, 0, 0], ["Ca", "2b", 0.5, 0, 0], ["Cd", "4f", 0.25, 0.25, 0.5], ["O", "4h", 0.2617, 0, 0.5], ["O", "4i", 0, 0.2559, 0]], "relaxed_in": "r²SCAN", "starting_structure": "a calculated one, made by putting other elements into a structure from the Materials Project or the Crystallography Open Database and relaxing it with the learned potential PET-OMat"}, "values": {"r²SCAN_gap_without_the_coupling_eV": 0.79, "r²SCAN_gap_with_the_coupling_eV": 0.79, "valence_top_at": "Γ", "conduction_bottom_at": "Γ", "valence_spin_splitting_meV": 0, "valence_spin_splitting_coefficient_α_eV_Å": 0, "conduction_spin_splitting_meV": 0, "conduction_spin_splitting_coefficient_α_eV_Å": 0}, "ground_state": {"method": "r²SCAN", "program": "dft", "energy_above_hull_meV_per_atom": 29, "magnetic_order": "none"}, "notes_on_the_results": {"notes": ["Without the coupling, neither edge is a threefold level that lies clear of the other bands, so no split-off energy is given."]}, "run_times": {"this_property": ["r²SCAN+SOC single point with band energies (8 atoms, 120 k-points, with a search for the band edges over many further k-points): 12 s on 16 vCPUs (Intel Xeon)."]}}